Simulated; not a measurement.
{"formula": "Sc7Zr", "space_group": "Pmm2", "property": "magnetic moments under pressure", "method": {"name": "r²SCAN, from cells of slightly less and more volume with the shape and atoms relaxed, at 0 K", "program": "dft", "known_error": "In our tests of r²SCAN on three strongly magnetic metals, the net moment's fall with pressure was within 12% of the measured one in two of them, but three times too small in YFe₂, and in 29 crystals whose d ln m/d ln V was 1 or more, another meta-GGA found no magnetic order in half, and typically differed by a factor of two in the rest."}, "notes": ["The remaining notes are on the crystal's structure and ground state.", "r²SCAN can give a metal moments that are too large, or that the real one lacks, and can choose the wrong order."], "caution": "The crystal's structure or ground state is in some doubt; see the notes after the results.", "structure": {"cell": {"a": 3.284, "b": 10.538, "c": 5.709}, "sites": [["Sc", "1a", 0, 0, 0], ["Sc", "1b", 0, 0.5, 0.0045], ["Sc", "1c", 0.5, 0, 0.5015], ["Sc", "2g", 0, 0.2554, 0.3362], ["Sc", "2h", 0.5, 0.2551, 0.8311], ["Zr", "1d", 0.5, 0.5, 0.4985]], "relaxed_in": "r²SCAN", "starting_structure": "a guess, made by putting other elements into another crystal's structure, and relaxing or resizing it with learned potentials"}, "values": {"log_moment_slope_with_log_volume": -0.07, "hydrostatic_bulk_modulus_GPa": 60.9}, "ground_state": {"method": "r²SCAN", "program": "dft", "energy_above_hull_meV_per_atom": 7, "magnetic_order": "ferromagnetic", "kind_of_order_is_decided_in_this_method": false}, "notes_on_the_results": {"notes": ["With 2% less and more volume (steps of 0.02 in ln V), and the shape and atoms relaxed, in the same magnetic order, the pressure changes by +1.26 and −1.18 GPa, which is a bulk modulus of 60.9 GPa. Each 1% of volume changes a by 0.33%, b by 0.35% and c by 0.33%.", "The integral of the spin density's size, which is 0.52 μB per atom, changes by +0.12% when squeezed and by −0.15% when stretched, so d ln m/d ln V is −0.07. The net moment changes by +0.018 and −0.022 μB per formula unit.", "The remaining notes are on the crystal's structure and ground state.", "The magnetic order is undecided, since the lowest states are too close to rank with confidence."]}, "run_times": {"this_property": ["r²SCAN relaxation in a fixed cell, 6 runs (8 atoms, 462 k-points, spin-polarised): from 27 s (1 step) to 85 s (4 steps) on 16 vCPUs (AMD EPYC), summing to 5.7 min."]}}